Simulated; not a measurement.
{"formula": "KOH·4H2O", "space_group": "P2_1/c", "property": "surface energy and band edges", "of": {"face": "(0 1 0)", "termination": "half a plane of O, with 2 H at 0.56 Å beneath it as cut"}, "method": {"name": "r²SCAN+rVV10 on a slab", "program": "dft"}, "notes": ["The cut leaves half of one plane on each side, and a face that ends in a whole plane can have very different values.", "The cut breaks 4.2 K–O (2.80 Å) bonds per nm², besides 12.5 H···O (1.63 to 1.86 Å) hydrogen bonds, for the two new faces together.", "The slab is bare and stoichiometric. A learned potential (PET-OMat) chose its cut and starting positions, from which r²SCAN+rVV10 relaxed it.", "The remaining notes are on the crystal's structure and ground state.", "The gap in r²SCAN+rVV10 is typically 20 to 30% too narrow, by our tests."], "caution": "Some of these results are doubtful; see the notes after them.", "values": {"surface_energy_J_per_m2": null, "ionisation_energy_eV": null, "electron_affinity_eV": null}, "structure": {"cell": {"a": 6.83, "b": 10.943, "c": 7.088, "beta": 98.21}, "sites": [["K", "4e", 0.0836, 0.1566, 0.1485], ["O", "4e", 0.0506, 0.0775, 0.7773], ["O", "4e", 0.1575, 0.6633, 0.0562], ["O", "4e", 0.3415, 0.1836, 0.4778], ["O", "4e", 0.3735, 0.6353, 0.5143], ["O", "4e", 0.4301, -0.0008, 0.717], ["H", "4e", 0.0298, 0.6027, 0.8426], ["H", "4e", 0.1789, 0.0552, 0.7431], ["H", "4e", 0.2393, 0.7364, 0.0458], ["H", "4e", 0.2535, 0.5998, 0.1094], ["H", "4e", 0.3849, 0.12, 0.5757], ["H", "4e", 0.4471, 0.2451, 0.4866], ["H", "4e", 0.3928, 0.5871, 0.3983], ["H", "4e", 0.4388, 0.585, 0.6239], ["H", "4e", 0.4767, 0.0483, 0.344]], "relaxed_in": "r²SCAN+rVV10", "starting_structure": "a measured one from the Crystallography Open Database", "slab": {"atoms": 60, "thickness_A": 10.9, "surface_cell": {"a": 6.83, "b": 7.09, "gamma": 98.2}}}, "ground_state": {"method": "r²SCAN+rVV10", "program": "dft", "energy_above_hull_meV_per_atom": 0, "magnetic_order": "none"}, "notes_on_the_results": {"notes": ["More than 3.5 Å below the face, neighbouring atoms move 0.7 Å against each other as the slab relaxes, so it may no longer be a piece of this crystal. So its figures are unreliable, and none is given as a value.", "The remaining notes are on the crystal's structure and ground state.", "Its volume ends 6% smaller than in the measured structure from which it began. The calculation leaves out thermal and zero-point expansion."], "on_the_method": {"known_error": "None applies, since it gives no value."}}, "run_times": {"this_property": ["The learned potential PET-OMat, first guess at the structure, which DFT may not use (60 atoms): 19 s on 4 vCPUs (AMD EPYC).", "The learned potential PET-OMat, screening and relaxations of candidate slabs, 4 runs: from 4.6 min (at most 128 atoms, 1 face) to 23 min (at most 200 atoms, 7 faces) on 16 vCPUs, summing to 47 min.", "r²SCAN+rVV10 relaxation in a fixed cell, 9 runs (cell with vacuum): from 31 s (120 atoms, 6 k-points, 8 steps) to 2.4 min (300 atoms, 4 k-points, 8 steps) on 16 vCPUs (AMD EPYC), summing to 11 min.", "r²SCAN+rVV10 single point, 16 runs: from 6 s (60 atoms, 3×3×3 k-mesh) to 1.9 min (300 atoms, 6 k-points, cell with vacuum) on 16 vCPUs (AMD EPYC), summing to 8.1 min.", "r²SCAN+rVV10 single point with band energies, 6 runs: from 7 s (60 atoms, 12 k-points, bands at 1 k-point) to 3.0 min (300 atoms, 6 k-points, bands at 14 k-points, cell with vacuum) on 16 vCPUs (AMD EPYC), summing to 7.7 min.", "HSE06 single point with band energies (60 atoms, 12 k-points, bands at 1 k-point): 24 s on 16 vCPUs (AMD EPYC).", "HSE06 single point, 4 runs (cell with vacuum): from 16 s (60 atoms, 4 k-points) to 1.7 min (180 atoms, 2 k-points) on 16 vCPUs (AMD EPYC), summing to 4.8 min.", "Together these used 21 vCPU-hours.", "These runs were for 5 cuts of its faces together."]}}